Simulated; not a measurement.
{"formula": "Ca2RhZn3", "space_group": "R-3m", "property": "orbital make-up of the electronic states", "method": {"name": "r²SCAN, with Löwdin's projections of the states", "program": "our DFT code", "known_error": "In our tests on 61 crystals, our DFT code and VASP agreed within 0.05 eV on a centre and 1 point on a share nine times in ten, but another choice of orbitals often changes a share by 10 to 60% of itself, and typically moves a centre by 0.1 eV, or by 0.3 for an early metal's d and 0.7 for a metal's p."}, "notes": ["Our DFT code projects the states on free atoms' orbitals, made orthogonal by Löwdin's method, and our own script averages over energy, so counts and shares are approximate.", "A shell's centre is the mean energy of the middle 80% of its filled states, over all its element's atoms, and its marks are the means around their 10% and 90% points. Its count includes its share of the bonds, so a formally empty shell has one too.", "In our tests against measurement (in arXiv:1505.05245 and arXiv:2007.11150), r²SCAN put the d states of Zn and Cd 1.6 to 3.2 eV too high.", "Energies are from the Fermi level, and states are counted down to −12 eV, or −17 for Zn 3d. A shell may have gaps between its marks, so its centre is a mean and needn't be a level. Weight in a distant band can pull a mark far out, and the centre too.", "Densities of states are of both spins, and are converged to about 5%, except beside narrow peaks and in dips. Those at the Fermi level are averaged over about 0.1 eV, so beside a steep edge they take in its tail.", "The empty d shell of Ca is projected on for the shares, and not for the counts.", "The d shell of Ca is wide enough to take in part of the neighbours' states, so its weight at the Fermi level can be too high."], "caution": "Some of these results are doubtful; see the notes after them.", "structure": {"cell": {"a": 5.382, "c": 13.322}, "sites": [["Ca", "6c", 0, 0, 0.3722], ["Rh", "3a", 0, 0, 0], ["Zn", "9d", 0.5, 0, 0.5]], "relaxed_in": "r²SCAN", "starting_structure": "a calculated one from the Alexandria database"}, "values": {"filled_shells": {"Rh 4d": {"electrons_per_atom": 8.9, "centre_eV": -2.22, "lower_mark_eV": -3.4, "upper_mark_eV": -1.3}, "Zn 3d": {"electrons_per_atom": 10.0, "centre_eV": -7.41, "lower_mark_eV": -7.8, "upper_mark_eV": -7.1}}, "states_at_the_fermi_level_per_eV_per_atom": 0.56, "mean_states_per_eV_per_atom_in_ranges_from_the_fermi_level": {"−1.5 to 0 eV": 0.42, "−0.3 to 0 eV": 0.53, "0 to 0.3 eV": 0.65, "0 to 1.5 eV": 0.49}, "shares_at_the_fermi_level_percent": {"Ca 3d": 37, "Rh 4d": 18, "Zn 3d": 1, "the rest": 44}, "states_at_the_fermi_level_per_eV_per_atom_of_its_element": {"Ca 3d": 0.62, "Rh 4d": 0.62, "Zn 3d": 0.011}}, "ground_state": {"method": "r²SCAN", "program": "our DFT code", "energy_above_hull_meV_per_atom": 25, "magnetic_order": "none"}, "notes_on_the_results": {"notes": ["Within 1.5 eV of the Fermi level the density of states, per eV and atom and averaged over about 0.1 eV, is highest (0.68) at +0.15 eV. Within 1.5 eV of the Fermi level it is lowest (0.30) at −0.70 eV.", "The rest of the states lies in shells that aren't named, such as most elements' outer s, or in no orbital, as between the atoms. At the Fermi level it is so large that the named shells are a poor description. Most metals' empty p shells aren't projected on, so their neighbours' counts and shares take in part of that weight.", "The remaining notes are on the crystal's structure and ground state.", "The crystal lies 25 meV per atom above another structure of this formula, one built by analogy with a form of Ca₂RhAl₃, in space group P6_3/mmc."]}, "run_times": {"this_property": ["Our DFT code, r²SCAN single point with density of states, 2 runs (6 atoms, 8×8×8 k-mesh, 15×15×15 k-mesh for the density of states): 10 to 14 s each on 16 vCPUs (AMD EPYC).", "Of these, the runs added for the analysis of the shells (methods run: r²SCAN) used 2.7 vCPU-minutes.", "Of these, the runs added for the analysis of the Fermi level (methods run: r²SCAN) used 3.7 vCPU-minutes.", "A calculation may also rest on runs that weren't added for it."]}}